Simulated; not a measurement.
{"material": "amorphous SiO₂/largely crystalline HfO₂ with an oxide layer of 75% Te and 25% La", "family": "dipole layers between amorphous silica and largely crystalline hafnia", "design": {"dopant": "Te", "codopant": "La", "share": 25}, "added_cations_1e14_per_cm2": {"La": 1.81, "Te": 5.44}, "method": "Learned potentials made this structure. NEP89 quenched the two films, and PET-MAD relaxed them, and then, with every mass set to 25 u, melted the middle of the stack at 5000 K, held it at 3200 K for 4.5 ps, cooled it to 1400 K in 9 ps and then to 100 K, and relaxed it. r²SCAN at 500 eV (PAW, Γ point, dipole correction) then relaxed it for up to 12 steps, towards 0.12 eV/Å. Atoms tagged 0 stayed where the potentials put them, and those tagged 2 moved as one body. The undoped stacks' and crystalline oxides' values were calculated beforehand in the DFT code, with the same PAW files. A threshold shift is the vacuum step of a blank, which is the same stack with a layer of HfO₂, less this stack's.", "check_against_measurements": "This method missed its check: for six elements, differences between mean shifts were 0.32 V off, where 0.25 was allowed and predicting no change gives 0.44. That supports a large change's direction, and not its size. The other quantities are unchecked. No measured shift was compared for Te.", "limits": "There is no silicon channel, gate metal or fixed charge, and the layer was put at the interface by hand. The potentials have no explicit long-range electrostatics. PET-MAD's energies favour large dipoles more than r²SCAN's do, so it probably exaggerates differences between layers. The slab's free faces can set its gap. The melt's height is fixed by an assumed volume for each oxide, which the added thickness mostly repeats.", "note": "This is one small glass. Its step scatters from glass to glass by 0.6 to 1.2 V, depending on the layer, so only the mean of many is a prediction. A state's shares are as the DFT code divides it among the atoms, and another division would give other shares.", "zero_of_the_shifts": "The blank only adds HfO₂ to HfO₂, which should shift nothing, yet its vacuum step lies 0.26 ± 0.05 V from that of the stack with no layer, for an unknown cause. So the zero of these shifts is unsure by about that much, and those from the blank were mostly more negative than the measured ones.", "threshold_shift_of_all_cells_V": {"mean": -0.716, "standard_error": 0.081, "cells": 128, "mean_from_the_stack_with_no_layer": -0.451}, "r2SCAN": {"vacuum_step_hafnia_less_silica_eV": -0.925, "slab_gap_eV": 3.244, "highest_filled_state_shares": {"O": 0.94, "Si": 0.0, "Hf": 0.04, "Te": 0.01, "La": 0.0}, "lowest_empty_state_shares": {"O": 0.42, "Si": 0.0, "Hf": 0.02, "Te": 0.55, "La": 0.01}, "threshold_shift_V": 0.129, "largest_force_left_eV_per_angstrom": 0.104, "dopants": {"La": {"effective_coordination_number": 6.2, "oxygen_bond_angstrom": 2.442, "share_of_its_oxygens_on_Si": 0.23, "share_of_its_oxygens_on_Hf": 0.62}, "Te": {"effective_coordination_number": 3.01, "oxygen_bond_angstrom": 1.893, "share_of_its_oxygens_on_Si": 0.17, "share_of_its_oxygens_on_Hf": 0.61}}, "Si_O_Si_bridges": 45, "oxygens_on_one_Si": 6, "O_O_bonds": 0}, "structure_from_the_learned_potentials": {"cell_angstrom": [10.5, 10.5, 30.0], "elements": "O Si O O Si O O O Si O O O Si Si O O Si O O Si Si Si O O O O O O O Si Si O O Si O Si Si O Si O O O O O O O Si O O Si O Si O Si O Si O O O Si O O O Si O O Si Si O O O O O O Hf O O Hf O Hf O Hf O O Hf O O O O O O Hf O O Hf Hf O O Hf O Hf O O O O O O Hf Hf Hf O Hf O Hf Hf O Hf O O O O Hf O O O Hf Hf O O Hf O O O Hf O O Hf O O O Hf O O O O Te O Te O O O O O O La O Te O Te O O Te O O La Te O", "tags": "11101001111001111000000001101101110011010000100011111010011010010000101122212222121121212211212111112211211111222112112211221221122212111222122111111111111111111111111", "positions_angstrom": [[1.128, 6.004, 13.243], [10.436, 9.684, 11.799], [5.986, 6.191, 9.246], [5.727, 4.44, 7.439], [4.122, 8.362, 11.673], [9.86, 3.636, 6.04], [4.069, 10.345, 7.778], [7.581, 7.913, 10.628], [0.518, 4.611, 13.895], [6.813, 3.814, 9.763], [3.882, 9.961, 11.69], [3.89, 1.062, 5.436], [5.192, 7.603, 6.224], [6.186, 1.068, 11.177], [1.098, 4.409, 9.938], [3.284, 5.665, 9.127], [1.681, 5.784, 9.304], [2.062, 2.992, 5.788], [9.553, 6.292, 6.198], [6.739, 4.906, 8.597], [4.602, 10.347, 6.233], [10.162, 10.208, 6.665], [0.714, 2.523, 7.976], [4.682, 3.587, 5.351], [3.867, 2.398, 7.694], [7.888, 8.316, 13.29], [1.36, 10.079, 11.147], [0.279, 1.008, 5.868], [8.81, 2.186, 8.971], [8.508, 8.675, 9.53], [3.622, 2.554, 6.074], [1.373, 6.824, 10.511], [5.251, 1.806, 12.294], [6.965, 8.547, 12.019], [6.201, 0.14, 6.4], [4.479, 6.776, 9.067], [1.459, 7.085, 12.082], [0.37, 1.963, 10.491], [4.22, 1.172, 8.72], [3.011, 1.127, 9.817], [7.399, 4.626, 5.463], [4.439, 8.884, 5.526], [8.222, 4.952, 7.91], [5.248, 6.187, 5.429], [5.562, 1.173, 9.654], [1.017, 6.368, 7.905], [5.783, 4.693, 5.847], [9.318, 7.638, 8.533], [8.385, 7.966, 18.779], [0.242, 3.536, 10.996], [0.229, 8.124, 12.313], [2.686, 0.466, 11.25], [10.031, 10.364, 13.18], [8.778, 4.847, 6.364], [6.613, 10.098, 11.644], [7.301, 9.563, 6.903], [8.658, 9.953, 6.124], [0.52, 3.632, 12.584], [1.51, 3.909, 14.966], [10.303, 7.266, 7.289], [7.581, 1.886, 11.264], [10.142, 0.188, 8.22], [4.367, 7.405, 7.594], [8.1, 2.964, 10.198], [7.586, 9.566, 8.506], [0.325, 8.695, 6.635], [10.347, 1.604, 8.987], [0.586, 2.57, 6.36], [9.182, 3.966, 10.862], [6.732, 8.081, 6.501], [9.425, 9.612, 10.527], [4.151, 7.926, 10.127], [8.75, 9.379, 22.634], [5.251, 6.656, 22.834], [1.752, 8.13, 24.219], [1.163, 7.246, 16.034], [3.493, 1.734, 24.643], [10.498, 0.294, 23.113], [5.244, 4.126, 22.637], [10.498, 5.542, 23.12], [3.48, 2.678, 20.954], [5.253, 8.129, 24.224], [8.959, 2.079, 14.913], [10.423, 5.228, 20.879], [6.999, 0.292, 23.12], [3.554, 10.087, 20.82], [6.997, 1.732, 24.648], [1.96, 4.858, 18.856], [0.001, 9.425, 24.586], [1.749, 6.655, 22.831], [3.352, 2.229, 16.688], [8.767, 3.92, 20.396], [1.748, 1.406, 22.827], [2.162, 7.509, 19.639], [8.745, 2.878, 24.224], [1.636, 9.246, 20.475], [5.275, 4.999, 19.041], [7.148, 3.844, 15.989], [7.145, 1.292, 19.099], [2.897, 7.678, 12.487], [1.745, 2.878, 24.22], [7.004, 9.425, 24.596], [6.983, 2.74, 20.558], [3.17, 5.263, 16.767], [3.5, 6.986, 24.643], [2.026, 2.36, 18.852], [9.795, 9.963, 15.932], [5.145, 3.679, 20.585], [8.745, 9.221, 20.542], [3.579, 6.233, 18.939], [10.497, 1.731, 24.644], [3.499, 5.543, 23.118], [8.75, 6.656, 22.832], [1.777, 3.682, 17.006], [10.473, 1.272, 19.081], [8.748, 1.409, 22.831], [1.87, 3.771, 20.604], [4.906, 7.449, 19.873], [3.503, 9.428, 24.595], [0.002, 6.983, 24.648], [6.988, 1.173, 16.945], [8.736, 5.024, 16.512], [5.256, 9.376, 22.638], [5.249, 1.405, 22.834], [6.977, 0.124, 20.929], [8.752, 8.129, 24.221], [6.998, 5.541, 23.122], [8.818, 0.039, 18.969], [10.491, 4.599, 17.221], [3.498, 0.292, 23.117], [6.988, 4.174, 24.598], [1.755, 9.377, 22.634], [0.063, 2.735, 20.497], [5.245, 2.88, 24.223], [7.048, 5.205, 21.043], [10.474, 0.114, 20.975], [5.407, 9.229, 20.542], [8.739, 4.128, 22.64], [7.003, 6.982, 24.649], [1.745, 4.127, 22.637], [6.775, 6.47, 19.522], [10.491, 4.174, 24.594], [3.494, 4.177, 24.595], [3.47, 5.259, 20.947], [2.501, 1.566, 12.443], [0.059, 0.978, 15.208], [6.264, 7.058, 17.524], [3.479, 1.182, 18.262], [5.083, 2.037, 18.971], [3.585, 7.74, 17.385], [0.407, 1.842, 16.943], [8.377, 5.245, 18.765], [8.74, 2.536, 18.794], [1.396, 10.309, 18.82], [0.106, 6.562, 18.868], [8.646, 6.978, 16.39], [7.084, 2.088, 15.356], [6.195, 9.72, 18.626], [3.809, 2.868, 13.048], [9.627, 5.068, 14.61], [7.103, 8.001, 20.89], [7.305, 8.582, 17.313], [3.581, 4.19, 11.862], [10.361, 8.104, 20.558], [9.718, 7.978, 14.542], [2.991, 6.937, 15.818], [5.494, 7.913, 12.364]]}, "structure_after_r2SCAN": {"cell_angstrom": [10.5, 10.5, 30.0], "elements": "O Si O O Si O O O Si O O O Si Si O O Si O O Si Si Si O O O O O O O Si Si O O Si O Si Si O Si O O O O O O O Si O O Si O Si O Si O Si O O O Si O O O Si O O Si Si O O O O O O Hf O O Hf O Hf O Hf O O Hf O O O O O O Hf O O Hf Hf O O Hf O Hf O O O O O O Hf Hf Hf O Hf O Hf Hf O Hf O O O O Hf O O O Hf Hf O O Hf O O O Hf O O Hf O O O Hf O O O O Te O Te O O O O O O La O Te O Te O O Te O O La Te O", "tags": "11101001111001111000000001101101110011010000100011111010011010010000101122212222121121212211212111112211211111222112112211221221122212111222122111111111111111111111111", "positions_angstrom": [[1.147, 6.013, 13.115], [10.46, 9.714, 11.728], [5.992, 6.197, 9.24], [5.727, 4.44, 7.439], [4.142, 8.394, 11.651], [9.86, 3.636, 6.04], [4.069, 10.345, 7.778], [7.594, 7.924, 10.633], [0.571, 4.625, 13.781], [6.802, 3.81, 9.755], [3.905, 9.991, 11.674], [3.89, 1.062, 5.436], [5.192, 7.603, 6.224], [6.192, 1.092, 11.148], [1.118, 4.422, 9.914], [3.303, 5.652, 9.117], [1.701, 5.789, 9.279], [2.062, 2.992, 5.788], [9.553, 6.292, 6.198], [6.739, 4.906, 8.597], [4.602, 10.347, 6.233], [10.162, 10.208, 6.665], [0.714, 2.523, 7.976], [4.682, 3.587, 5.351], [3.867, 2.398, 7.694], [7.905, 8.376, 13.283], [1.389, 10.094, 11.081], [0.279, 1.008, 5.868], [8.804, 2.171, 8.967], [8.508, 8.677, 9.522], [3.622, 2.554, 6.074], [1.41, 6.87, 10.442], [5.217, 1.844, 12.213], [6.981, 8.581, 12.016], [6.201, 0.14, 6.4], [4.479, 6.776, 9.067], [1.476, 7.125, 12.006], [0.373, 1.966, 10.477], [4.22, 1.172, 8.72], [3.031, 1.172, 9.825], [7.399, 4.626, 5.463], [4.439, 8.884, 5.526], [8.222, 4.952, 7.91], [5.248, 6.187, 5.429], [5.585, 1.17, 9.617], [1.017, 6.368, 7.905], [5.783, 4.693, 5.847], [9.318, 7.638, 8.533], [8.468, 8.043, 18.552], [0.242, 3.545, 10.944], [0.242, 8.154, 12.233], [2.7, 0.491, 11.244], [10.06, 10.423, 13.09], [8.778, 4.847, 6.364], [6.617, 10.125, 11.625], [7.301, 9.563, 6.903], [8.658, 9.953, 6.124], [0.524, 3.61, 12.516], [1.622, 3.938, 14.794], [10.303, 7.266, 7.289], [7.584, 1.916, 11.274], [10.142, 0.188, 8.22], [4.367, 7.405, 7.594], [8.098, 2.971, 10.183], [7.586, 9.566, 8.506], [0.325, 8.695, 6.635], [10.347, 1.604, 8.987], [0.586, 2.57, 6.36], [9.19, 3.993, 10.795], [6.732, 8.081, 6.501], [9.429, 9.64, 10.482], [4.17, 7.939, 10.115], [8.855, 9.433, 22.385], [5.356, 6.71, 22.584], [1.857, 8.184, 23.97], [1.296, 7.225, 15.846], [3.598, 1.788, 24.394], [10.603, 0.348, 22.864], [5.349, 4.18, 22.388], [10.603, 5.596, 22.871], [3.593, 2.732, 20.731], [5.358, 8.183, 23.975], [9.084, 2.08, 14.808], [10.524, 5.28, 20.626], [7.104, 0.346, 22.871], [3.657, 10.139, 20.568], [7.102, 1.786, 24.399], [2.086, 4.917, 18.617], [0.106, 9.479, 24.337], [1.854, 6.709, 22.582], [3.452, 2.26, 16.445], [8.879, 3.97, 20.157], [1.853, 1.46, 22.578], [2.276, 7.569, 19.398], [8.85, 2.932, 23.975], [1.74, 9.299, 20.228], [5.385, 5.056, 18.808], [7.227, 3.847, 15.78], [7.244, 1.358, 18.844], [2.899, 7.73, 12.452], [1.85, 2.932, 23.972], [7.109, 9.479, 24.348], [7.093, 2.791, 20.309], [3.316, 5.297, 16.517], [3.606, 7.04, 24.394], [2.168, 2.398, 18.634], [10.009, 9.99, 15.794], [5.255, 3.727, 20.347], [8.848, 9.282, 20.301], [3.695, 6.296, 18.709], [10.602, 1.785, 24.395], [3.604, 5.597, 22.869], [8.855, 6.71, 22.583], [1.895, 3.737, 16.82], [10.567, 1.318, 18.83], [8.853, 1.463, 22.582], [1.982, 3.819, 20.368], [5.011, 7.505, 19.644], [3.608, 9.482, 24.346], [0.107, 7.037, 24.398], [7.029, 1.202, 16.697], [8.814, 4.999, 16.381], [5.361, 9.43, 22.389], [5.354, 1.459, 22.585], [7.08, 0.177, 20.668], [8.857, 8.183, 23.972], [7.103, 5.595, 22.872], [8.913, 0.098, 18.711], [10.598, 4.597, 17.034], [3.603, 0.346, 22.868], [7.094, 4.228, 24.349], [1.86, 9.431, 22.385], [0.17, 2.792, 20.226], [5.35, 2.934, 23.974], [7.149, 5.252, 20.801], [10.572, 0.173, 20.724], [5.506, 9.28, 20.311], [8.844, 4.182, 22.391], [7.108, 7.036, 24.4], [1.85, 4.181, 22.388], [6.873, 6.527, 19.301], [10.596, 4.228, 24.345], [3.599, 4.231, 24.346], [3.579, 5.312, 20.699], [2.505, 1.567, 12.452], [0.197, 1.003, 15.022], [6.348, 7.126, 17.297], [3.589, 1.224, 18.01], [5.179, 2.081, 18.724], [3.686, 7.792, 17.141], [0.534, 1.883, 16.737], [8.47, 5.293, 18.546], [8.831, 2.602, 18.516], [1.497, 10.356, 18.57], [0.215, 6.629, 18.61], [8.794, 6.945, 16.27], [7.197, 2.115, 15.119], [6.286, 9.773, 18.374], [3.81, 2.863, 13.067], [9.681, 5.047, 14.484], [7.2, 8.057, 20.665], [7.371, 8.652, 17.11], [3.547, 4.217, 11.941], [10.464, 8.167, 20.303], [9.796, 7.987, 14.477], [3.12, 6.961, 15.596], [5.505, 7.946, 12.362]]}, "run_times": ["melt and quench of 2 cells with the learned potential PET-MAD, 64 runs (167 atoms): 2,096 to 5,328 s each on 4 vCPUs (AMD EPYC, Intel Xeon).", "r²SCAN relaxation, 128 runs (167 atoms): 142 to 1,165 s each on 16 vCPUs (AMD EPYC, Intel Xeon).", "HSE06 single point, 4 runs (167 atoms): 651 to 1,505 s each on 16 vCPUs (AMD EPYC, Intel Xeon)."]}